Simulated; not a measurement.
{"formula": "VO2", "space_group": "C2/m", "property": "a calculation that gave no result", "of": {"calculation": "magnetocrystalline anisotropy", "settings": {"functional": "r2SCAN", "self-consistent": false}}, "method": {"name": "magnetocrystalline anisotropy, for the crystal as relaxed in r²SCAN+U (U = 1 eV on V)", "program": "dft"}, "notes": ["The remaining notes are on the crystal's structure and ground state.", "r²SCAN+U can choose the wrong magnetic order, or give one to a crystal that really has none.", "A U can give moments to a compound with one d electron that really has none, as it does the metal SrVO₃, and VO₂, whose ions really pair."], "caution": "The crystal's structure or ground state is in some doubt; see the notes after the results.", "structure": {"cell": {"a": 8.878, "b": 5.993, "c": 4.458, "beta": 90.48}, "sites": [["V", "4g", 0, 0.2396, 0], ["V", "4i", 0.2582, 0, 0.4866], ["O", "4i", 0.0972, 0, 0.7979], ["O", "4i", 0.3956, 0, 0.1997], ["O", "8j", 0.149, 0.2561, 0.2984]], "relaxed_in": "r²SCAN+U (U = 1 eV on V)", "starting_structure": "a calculated one from the Materials Project"}, "ground_state": {"method": "r²SCAN+U", "program": "dft", "energy_above_hull_meV_per_atom": 0, "magnetic_order": "ferromagnetic", "kind_of_order_is_decided_in_this_method": false}, "notes_on_the_results": {"notes": ["The anisotropy is not settled, since r²SCAN loses the gap that the crystal has in its ground state. The finest k-mesh has 324 points, with a smearing of 0.1 eV.", "The remaining notes are on the crystal's structure and ground state.", "The magnetic order is undecided, since the lowest states are too close to rank with confidence.", "The gap depends on the order: in r²SCAN+U and on the same k-points, another state, with opposed spins and no net moment, has a gap that is 0.49 eV wider."]}, "run_times": {"this_calculation": ["r²SCAN single point with force-theorem magnetic anisotropy, stopped by an error (12 atoms, 126 k-points, spin-polarised): 26 s on 16 vCPUs (Intel Xeon).", "r²SCAN single point (12 atoms, 126 k-points, spin-polarised): 42 s on 4 vCPUs (AMD EPYC).", "r²SCAN single point (12 atoms, 324 k-points, spin-polarised): 21 s on 16 vCPUs (AMD EPYC).", "pymatgen, Ewald sums of magnetic dipoles: 1 s on 4 vCPUs (AMD EPYC).", "Together these used 15 vCPU-minutes."]}}